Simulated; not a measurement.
{"material": "amorphous SiO₂/largely crystalline HfO₂ with an oxide layer of 75% Gd and 25% Li", "family": "dipole layers between amorphous silica and largely crystalline hafnia", "design": {"dopant": "Gd", "codopant": "Li", "share": 25}, "added_cations_1e14_per_cm2": {"Gd": 5.44, "Li": 1.81}, "method": "Learned potentials made this structure. NEP89 quenched the two films, and PET-MAD relaxed them, and then, with every mass set to 25 u, melted the middle of the stack at 5000 K, held it at 3200 K for 4.5 ps, cooled it to 1400 K in 9 ps and then to 100 K, and relaxed it. r²SCAN in VASP at 420 eV (PAW, Γ point, dipole correction) then relaxed it for up to 12 steps, towards 0.12 eV/Å. Atoms tagged 0 stayed where the potentials put them, and those tagged 2 moved as one body. A threshold shift is the vacuum step of a blank, which is the same stack with a layer of HfO₂, less this stack's. The learned potential is poor for open 4f shells, so it melted Y in place of Gd, and only the DFT relaxation tells the two apart. There Gd is trivalent, with its 4f electrons held in the core, so their levels are left out of the gap. Our DFT code has no PAW file of Eu, Gd or Yb with 4f in the core, so VASP calculated these cells. The undoped ones are our DFT code's.", "check_against_measurements": "This method missed its check: for six elements, differences between mean shifts were 0.32 V off, where 0.25 was allowed and predicting no change gives 0.44. That supports a large change's direction, and not its size. The other quantities are unchecked. Measured with Gd alone, in other stacks: about −0.35 V from a cap of unknown dose, though +0.11 V without the gate's silicon overlayer (Caraveo-Frescas et al., Applied Physics Letters, 2012). No measured shift was compared for Li.", "limits": "There is no silicon channel, gate metal or fixed charge, and the layer was put at the interface by hand. The potentials have no explicit long-range electrostatics. PET-MAD's energies favour large dipoles more than r²SCAN's do, so it probably exaggerates differences between layers. The slab's free faces can set its gap. The melt's height is fixed by an assumed volume for each oxide, which the added thickness mostly repeats.", "note": "This is one small glass. Its step scatters from glass to glass by 0.6 to 1.2 V, depending on the layer, so only the mean of many is a prediction. A state's shares are of its weight inside VASP's PAW spheres, and another division would give other shares.", "zero_of_the_shifts": "The blank only adds HfO₂ to HfO₂, which should shift nothing, yet its vacuum step lies 0.26 ± 0.05 V from that of the stack with no layer, for an unknown cause. So the zero of these shifts is unsure by about that much, and those from the blank were mostly more negative than the measured ones.", "threshold_shift_of_all_cells_V": {"mean": -0.629, "standard_error": 0.085, "cells": 126, "mean_from_the_stack_with_no_layer": -0.366}, "r2SCAN": {"vacuum_step_hafnia_less_silica_eV": -0.69, "slab_gap_eV": 3.987, "highest_filled_state_shares": {"O": 0.9, "Si": 0.0, "Hf": 0.04, "Gd": 0.07, "Li": 0.0}, "lowest_empty_state_shares": {"O": 0.14, "Si": 0.0, "Hf": 0.85, "Gd": 0.0, "Li": 0.0}, "threshold_shift_V": -0.539, "largest_force_left_eV_per_angstrom": 0.517, "dopants": {"Gd": {"effective_coordination_number": 5.33, "oxygen_bond_angstrom": 2.301, "share_of_its_oxygens_on_Si": 0.25, "share_of_its_oxygens_on_Hf": 0.67}, "Li": {"effective_coordination_number": 2.46, "oxygen_bond_angstrom": 1.905, "share_of_its_oxygens_on_Si": 0.2, "share_of_its_oxygens_on_Hf": 0.8}}, "Si_O_Si_bridges": 46, "oxygens_on_one_Si": 4, "O_O_bonds": 0}, "structure_from_the_learned_potentials": {"cell_angstrom": [10.5, 10.5, 29.0], "elements": "O Si O O Si Si O O O O O Si O Si O Si O O Si O O O O Si Si O Si O Si O Si O O O Si Si O O Si O O O Si O Si O Si Si Si O O O Si Si O O O Si O O O O O O O Si O O O O O O O O O Hf Hf O O O O O O O O Hf O O O O O O O Hf O O O O O O Hf Hf O O O O Hf O Hf Hf O O O Hf Hf O O O O Hf O O O Hf O Hf O O O Hf Hf Hf O Hf O Hf O Hf Hf Hf Hf O O Hf Gd O Li Gd Gd O O Gd Gd O Gd O O O O O O Li", "tags": "100000110010011000101101101111001010101110010001001100001110001000001010212211122222122112221212211112211111122111121221112122222222221111221111111111111111111111", "positions_angstrom": [[8.381, 9.499, 9.688], [5.124, 1.172, 6.288], [5.323, 3.706, 8.626], [8.865, 1.651, 5.99], [7.66, 2.62, 6.509], [10.136, 1.412, 6.961], [7.729, 1.595, 12.545], [3.755, 0.568, 10.409], [8.237, 4.099, 6.257], [4.528, 6.225, 8.632], [0.027, 8.949, 12.156], [8.641, 9.618, 8.117], [7.549, 8.554, 5.266], [3.508, 1.12, 11.906], [1.701, 1.43, 16.178], [0.167, 6.698, 8.652], [8.772, 8.165, 7.415], [3.753, 8.69, 9.093], [2.919, 10.012, 9.473], [9.89, 0.076, 7.839], [1.55, 1.989, 9.794], [4.995, 1.24, 12.562], [0.75, 8.021, 7.855], [9.76, 7.591, 11.625], [1.649, 9.236, 12.115], [2.434, 0.303, 8.151], [7.276, 8.797, 10.65], [8.152, 7.85, 11.625], [2.12, 3.312, 10.595], [3.252, 4.252, 9.972], [5.025, 7.752, 8.676], [9.002, 6.321, 5.447], [6.248, 1.846, 10.349], [10.246, 2.674, 7.989], [9.242, 2.252, 12.336], [6.013, 2.256, 8.822], [10.445, 1.715, 13.268], [3.163, 4.462, 7.228], [0.043, 2.661, 9.636], [2.778, 2.631, 11.976], [6.533, 9.946, 11.502], [3.552, 1.296, 5.907], [1.809, 5.321, 6.926], [2.292, 8.159, 13.112], [9.44, 5.14, 6.475], [1.423, 5.681, 8.479], [2.34, 0.419, 6.542], [9.953, 4.983, 13.48], [8.935, 7.883, 5.807], [7.305, 10.165, 7.393], [1.843, 9.377, 10.507], [9.072, 3.852, 12.691], [4.047, 4.688, 8.62], [1.264, 8.144, 6.306], [5.156, 1.198, 7.925], [0.493, 4.634, 6.206], [6.197, 7.949, 9.791], [6.427, 1.047, 11.749], [0.63, 4.015, 10.472], [9.471, 5.82, 7.953], [0.996, 1.225, 6.136], [10.416, 8.448, 5.403], [10.055, 6.387, 12.639], [2.024, 6.709, 6.06], [6.22, 2.295, 5.797], [6.49, 9.203, 6.345], [7.465, 2.416, 8.114], [5.609, 8.139, 7.2], [10.264, 7.153, 10.136], [2.268, 9.375, 6.019], [9.452, 2.065, 10.674], [5.518, 10.246, 5.61], [4.306, 5.036, 23.684], [0.221, 1.51, 20.064], [6.79, 10.285, 21.917], [8.265, 3.285, 23.303], [9.446, 6.998, 19.521], [5.371, 8.597, 20.152], [5.29, 6.616, 17.717], [1.54, 3.282, 21.918], [4.308, 8.534, 23.681], [6.787, 3.286, 21.921], [9.512, 3.294, 21.716], [4.308, 1.535, 23.681], [2.39, 3.339, 19.226], [5.675, 5.036, 22.211], [4.265, 10.287, 21.724], [4.401, 10.177, 15.408], [6.772, 5.038, 16.072], [1.54, 6.782, 21.92], [1.866, 1.53, 23.731], [9.56, 1.537, 23.67], [7.64, 3.62, 19.026], [0.427, 5.032, 22.203], [8.143, 6.265, 18.19], [7.12, 8.536, 23.732], [1.865, 5.03, 23.733], [7.071, 8.764, 16.346], [3.7, 1.568, 18.077], [5.32, 1.548, 20.116], [1.593, 1.542, 18.248], [0.43, 8.531, 22.2], [4.262, 6.787, 21.725], [5.307, 5.066, 19.966], [5.583, 10.372, 17.772], [0.133, 3.089, 17.924], [7.506, 0.32, 17.044], [4.866, 3.866, 17.657], [5.067, 8.575, 16.552], [0.43, 1.531, 22.2], [7.121, 1.534, 23.731], [10.067, 8.094, 15.172], [8.931, 0.523, 15.795], [9.589, 10.198, 19.595], [4.326, 3.185, 19.47], [1.866, 8.533, 23.731], [1.904, 8.62, 16.318], [6.789, 6.785, 21.921], [1.543, 10.283, 21.915], [4.555, 1.494, 16.224], [6.505, 1.845, 16.183], [2.273, 5.362, 16.215], [9.558, 5.038, 23.677], [9.436, 3.113, 19.512], [9.56, 8.534, 23.672], [8.266, 6.783, 23.304], [4.26, 3.29, 21.726], [9.513, 6.786, 21.716], [7.118, 5.035, 23.734], [3.011, 3.281, 23.31], [8.266, 10.284, 23.301], [5.677, 1.534, 22.21], [9.516, 10.286, 21.716], [3.012, 10.281, 23.307], [0.375, 8.508, 20.078], [6.614, 4.979, 18.055], [2.394, 10.34, 19.282], [4.404, 6.946, 19.514], [3.012, 6.781, 23.31], [5.678, 8.536, 22.209], [4.414, 10.316, 19.436], [0.171, 7.022, 17.907], [10.308, 5.003, 19.94], [1.719, 8.526, 18.291], [8.475, 6.964, 16.073], [3.806, 8.593, 18.217], [7.501, 3.374, 15.461], [1.76, 2.716, 14.334], [1.338, 5.033, 18.15], [1.027, 4.618, 13.707], [2.421, 0.162, 12.697], [1.418, 6.97, 14.896], [4.418, 5.166, 15.843], [0.299, 10.198, 17.915], [0.277, 10.132, 15.608], [2.495, 6.664, 19.173], [4.35, 7.304, 15.172], [3.873, 2.983, 15.04], [8.375, 8.692, 19.337], [8.404, 1.051, 18.723], [9.355, 5.309, 14.93], [3.744, 8.868, 14.136]]}, "structure_after_r2SCAN": {"cell_angstrom": [10.5, 10.5, 29.0], "elements": "O Si O O Si Si O O O O O Si O Si O Si O O Si O O O O Si Si O Si O Si O Si O O O Si Si O O Si O O O Si O Si O Si Si Si O O O Si Si O O O Si O O O O O O O Si O O O O O O O O O Hf Hf O O O O O O O O Hf O O O O O O O Hf O O O O O O Hf Hf O O O O Hf O Hf Hf O O O Hf Hf O O O O Hf O O O Hf O Hf O O O Hf Hf Hf O Hf O Hf O Hf Hf Hf Hf O O Hf Gd O Li Gd Gd O O Gd Gd O Gd O O O O O O Li", "tags": "100000110010011000101101101111001010101110010001001100001110001000001010212211122222122112221212211112211111122111121221112122222222221111221111111111111111111111", "positions_angstrom": [[8.359, 9.501, 9.687], [5.124, 1.172, 6.288], [5.323, 3.706, 8.626], [8.865, 1.651, 5.99], [7.66, 2.62, 6.509], [10.136, 1.412, 6.961], [7.619, 1.556, 12.51], [3.718, 0.505, 10.433], [8.237, 4.099, 6.257], [4.528, 6.225, 8.632], [-0.058, 8.958, 12.149], [8.641, 9.618, 8.117], [7.549, 8.554, 5.266], [3.412, 1.076, 11.921], [1.57, 0.952, 15.875], [0.167, 6.698, 8.652], [8.772, 8.165, 7.415], [3.753, 8.69, 9.093], [2.891, 10.0, 9.455], [9.89, 0.076, 7.839], [1.546, 1.978, 9.779], [4.916, 1.17, 12.557], [0.75, 8.021, 7.855], [9.692, 7.59, 11.589], [1.57, 9.197, 11.957], [2.434, 0.303, 8.151], [7.249, 8.788, 10.634], [8.089, 7.829, 11.618], [2.08, 3.321, 10.599], [3.227, 4.251, 9.963], [5.025, 7.752, 8.676], [9.002, 6.321, 5.447], [6.194, 1.838, 10.347], [10.246, 2.674, 7.989], [9.13, 2.154, 12.202], [6.013, 2.256, 8.822], [10.248, 1.616, 13.215], [3.163, 4.462, 7.228], [0.038, 2.623, 9.614], [2.739, 2.591, 11.938], [6.457, 9.908, 11.47], [3.552, 1.296, 5.907], [1.809, 5.321, 6.926], [2.241, 7.94, 12.7], [9.44, 5.14, 6.475], [1.423, 5.681, 8.479], [2.34, 0.419, 6.542], [10.008, 4.79, 13.092], [8.935, 7.883, 5.807], [7.305, 10.165, 7.393], [1.69, 9.406, 10.356], [8.95, 3.779, 12.367], [4.047, 4.688, 8.62], [1.264, 8.144, 6.306], [5.156, 1.198, 7.925], [0.493, 4.634, 6.206], [6.196, 7.923, 9.777], [6.318, 0.998, 11.728], [0.574, 3.996, 10.408], [9.471, 5.82, 7.953], [0.996, 1.225, 6.136], [10.416, 8.448, 5.403], [10.004, 6.306, 12.48], [2.024, 6.709, 6.06], [6.22, 2.295, 5.797], [6.49, 9.203, 6.345], [7.465, 2.416, 8.114], [5.609, 8.139, 7.2], [10.223, 7.206, 10.1], [2.268, 9.375, 6.019], [9.426, 1.925, 10.569], [5.518, 10.246, 5.61], [3.947, 4.525, 23.198], [-0.065, 1.017, 19.604], [6.431, 9.774, 21.431], [7.906, 2.775, 22.818], [9.144, 6.516, 19.057], [5.089, 8.05, 19.686], [4.997, 6.06, 17.238], [1.181, 2.771, 21.432], [3.949, 8.023, 23.195], [6.428, 2.776, 21.435], [9.153, 2.783, 21.23], [3.949, 1.024, 23.196], [2.134, 2.839, 18.747], [5.316, 4.525, 21.725], [3.906, 9.776, 21.238], [4.16, 9.57, 14.966], [6.617, 4.385, 15.624], [1.181, 6.271, 21.434], [1.507, 1.019, 23.246], [9.201, 1.026, 23.184], [7.346, 3.091, 18.562], [0.068, 4.522, 21.717], [7.837, 5.761, 17.811], [6.761, 8.026, 23.246], [1.506, 4.519, 23.247], [6.756, 8.165, 15.872], [3.47, 1.01, 17.708], [5.055, 1.021, 19.662], [1.357, 1.035, 17.861], [0.071, 8.02, 21.715], [3.902, 6.277, 21.24], [5.024, 4.553, 19.508], [5.286, 9.762, 17.326], [-0.157, 2.571, 17.458], [7.218, -0.334, 16.651], [4.632, 3.336, 17.214], [4.766, 7.994, 16.143], [0.071, 1.021, 21.714], [6.762, 1.024, 23.245], [9.947, 7.747, 14.78], [8.601, -0.063, 15.367], [9.326, 9.729, 19.103], [4.069, 2.661, 19.008], [1.507, 8.023, 23.246], [1.711, 8.197, 15.944], [6.43, 6.274, 21.436], [1.184, 9.772, 21.429], [4.257, 0.853, 15.821], [6.2, 1.163, 15.786], [2.025, 4.598, 15.672], [9.2, 4.527, 23.191], [9.128, 2.584, 19.036], [9.201, 8.023, 23.186], [7.907, 6.273, 22.819], [3.901, 2.78, 21.24], [9.154, 6.275, 21.23], [6.759, 4.524, 23.248], [2.652, 2.77, 22.824], [7.907, 9.773, 22.816], [5.318, 1.024, 21.724], [9.157, 9.775, 21.23], [2.653, 9.77, 22.822], [0.041, 8.014, 19.613], [6.367, 4.454, 17.589], [2.118, 9.817, 18.874], [4.097, 6.411, 19.049], [2.653, 6.27, 22.824], [5.319, 8.025, 21.724], [4.132, 9.791, 19.002], [-0.156, 6.543, 17.42], [9.988, 4.508, 19.456], [1.434, 8.062, 17.856], [8.456, 6.569, 15.738], [3.515, 8.061, 17.819], [7.204, 2.582, 15.078], [1.518, 2.68, 14.384], [1.038, 4.528, 17.685], [1.078, 4.42, 13.025], [2.3, 0.075, 12.616], [1.389, 6.604, 14.449], [4.295, 4.558, 15.335], [0.063, 9.757, 17.475], [0.052, 9.81, 15.072], [2.182, 6.168, 18.69], [3.975, 6.734, 14.74], [3.675, 2.416, 14.691], [8.154, 8.252, 18.583], [8.139, 0.573, 18.257], [9.656, 4.99, 14.651], [3.818, 8.296, 13.596]]}, "run_times": ["melt and quench of 2 cells with the learned potential PET-MAD, 64 runs (162 atoms): 2,185 to 7,418 s each on 4 vCPUs (AMD EPYC, Intel Xeon).", "r²SCAN relaxation in VASP, 126 runs (162 atoms): 1,263 to 5,955 s each on 16 vCPUs (AMD EPYC, Intel Xeon).", "HSE06 single point in VASP, 4 runs (162 atoms): 1,555 to 2,656 s each on 16 vCPUs (AMD EPYC)."]}